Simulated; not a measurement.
{"formula": "PrFe4Sb12", "space_group": "Im-3", "property": "orbital make-up of the electronic states", "method": {"name": "r²SCAN, with Löwdin's projections of the states", "program": "our DFT code", "known_error": "In our tests on 61 crystals, our DFT code and VASP agreed within 0.05 eV on a centre and 1 point on a share nine times in ten, but another choice of orbitals often changes a share by 10 to 60% of itself, and typically moves a centre by 0.1 eV, or by 0.3 for an early metal's d and 0.7 for a metal's p."}, "notes": ["Our DFT code projects the states on free atoms' orbitals, made orthogonal by Löwdin's method, and our own script averages over energy, so counts and shares are approximate.", "A shell's centre is the mean energy of the middle 80% of its filled states, over all its element's atoms, and its marks are the means around their 10% and 90% points. Its count includes its share of the bonds, so a formally empty shell has one too.", "Energies are from the Fermi level, and states are counted down to −12 eV, or −17 for Pr 5d, Sb 5s and Sb 5p. A shell may have gaps between its marks, so its centre is a mean and needn't be a level. Weight in a distant band can pull a mark far out, and the centre too.", "Densities of states are of both spins, and are converged to about 5%, except beside narrow peaks and in dips. Those at the Fermi level are averaged over about 0.1 eV, so beside a steep edge they take in its tail.", "The rest of the states lies in shells that aren't named, such as most elements' outer s, or in no orbital, as between the atoms. Most metals' empty p shells aren't projected on, so their neighbours' counts and shares take in part of that weight.", "The d shell of Pr is wide enough to take in part of the neighbours' states, so its weight in the filled states and at the Fermi level can be too high.", "These states are calculated without spin–orbit coupling, which would split Sb 5p.", "The remaining notes are on the crystal's structure and ground state.", "Pr is calculated as trivalent, with its 4f electrons held in the core, so their moment and levels are left out. Its PAW file is pslibrary's, regenerated with an added f projector that was set by agreement with VASP.", "r²SCAN puts the magnetic metals Cr, Fe and Co too low in energy beside many of their compounds, so one that has been made can seem unstable, most of all where that element is among its competing phases.", "The ground state's values with spin–orbit coupling are our DFT code's without it, plus the changes that VASP finds in r²SCAN, since our DFT code can't add it with our PAW files that hold 4f electrons in the core.", "r²SCAN can give a metal moments that are too large, or that the real one lacks, and can choose the wrong order."], "structure": {"cell": {"a": 9.18}, "sites": [["Pr", "2a", 0, 0, 0], ["Fe", "8c", 0.25, 0.25, 0.25], ["Sb", "24g", 0, 0.1608, 0.3358]], "relaxed_in": "r²SCAN", "starting_structure": "a calculated one from the Materials Project"}, "values": {"filled_shells": {"Pr 5d": {"electrons_per_atom": 2.3, "centre_eV": -3.15, "lower_mark_eV": null, "upper_mark_eV": -0.5}, "Fe 3d": {"electrons_per_atom": 7.1, "centre_eV": -1.75, "lower_mark_eV": -3.5, "upper_mark_eV": -0.5}, "Sb 5s": {"electrons_per_atom": 1.7, "centre_eV": -9.44, "lower_mark_eV": -11.7, "upper_mark_eV": -5.0}, "Sb 5p": {"electrons_per_atom": 3.3, "centre_eV": -3.24, "lower_mark_eV": -7.2, "upper_mark_eV": -1.0}}, "states_at_the_fermi_level_per_eV_per_atom": 0.21, "mean_states_per_eV_per_atom_in_ranges_from_the_fermi_level": {"−1.5 to 0 eV": 0.83, "−0.3 to 0 eV": 0.32, "0 to 0.3 eV": 0.17, "0 to 1.5 eV": 0.52}, "shares_at_the_fermi_level_percent": {"Fe 3d": 51, "Sb 5p": 31, "Pr 5d": 9, "Sb 5s": 4, "the rest": 5}, "states_at_the_fermi_level_per_eV_per_atom_of_its_element": {"Pr 5d": 0.33, "Fe 3d": 0.46, "Sb 5s": 0.012, "Sb 5p": 0.093}}, "ground_state": {"method": "r²SCAN", "program": "our DFT code", "energy_above_hull_meV_per_atom": 60, "magnetic_order_without_4f_moments": "antiferromagnetic"}, "notes_on_the_results": {"notes": ["Part of Pr 5d lies far down, among the s bands, which pull its lower mark down to −9.2 eV, so that isn't given as a value.", "Within 1.5 eV of the Fermi level the density of states, per eV and atom and averaged over about 0.1 eV, is highest (1.58) at −1.45 eV. It stays above half of that from −2.83 to −1.18 eV, which reaches beyond those 1.5 eV. Within 1.5 eV of the Fermi level it is lowest (0.093) at +0.30 eV."]}, "run_times": {"this_property": ["Our DFT code, r²SCAN single point with density of states (34 atoms, 4×4×4 k-mesh, 7×7×7 k-mesh for the density of states, spin-polarised): 1.7 min on 16 vCPUs (AMD EPYC)."]}}